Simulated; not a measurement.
{"formula": "In(SH)Se", "space_group": "Cmc2_1", "property": "electric field gradients and quadrupole couplings", "method": {"name": "r²SCAN+rVV10", "program": "dft", "known_error": "In our tests on 74 crystals, 83 quadrupole couplings of various elements lay typically 10% from the measured ones, and within 25% four times in five, though small ones can be far off."}, "notes": ["The gradients are for atoms at rest. Vzz is the tensor's principal value of largest size. A coupling is the size of eQVzz/h, for the isotope's tabulated quadrupole moment Q (Stone, IAEA, INDC(NDS)-0833, 2021).", "Spin–orbit coupling is left out, which can move the gradients at and beside In. In our tests it moved some heavy elements' by next to nothing, and Bi's in Bi₂Se₃ by over half.", "Our tests had no ²H.", "The remaining notes are on the crystal's structure and ground state.", "The gap in r²SCAN+rVV10 is typically 20 to 30% too narrow, by our tests."], "caution": "Some of these results are doubtful; see the notes after them.", "structure": {"cell": {"a": 3.782, "b": 14.388, "c": 6.194}, "sites": [["In", "4a", 0, 0.1928, 0], ["H", "4a", 0, 0.4762, 0.413], ["Se", "4a", 0, 0.177, 0.5769], ["S", "4a", 0, 0.4264, 0.5995]], "relaxed_in": "r²SCAN+rVV10", "starting_structure": "a calculated one, made by putting other elements into a structure from the Materials Project or the Crystallography Open Database and relaxing it with the learned potential PET-OMat"}, "values": {"sites": {"In": {"Vzz_1e21_V_per_m2": 6.85, "asymmetry": 0.08, "Vzz_axis": "at 68° to its shortest bond (to S)", "isotope": "115In", "quadrupole_coupling_size_MHz": 128, "highest_NQR_line_MHz": 21.3}, "H": {"Vzz_1e21_V_per_m2": 1.9, "asymmetry": 0.03, "isotope": "2H", "quadrupole_coupling_size_MHz": 0.131, "highest_NQR_line_MHz": 0.099}, "Se": {"Vzz_1e21_V_per_m2": -8.46, "asymmetry": 0.9}, "S": {"Vzz_1e21_V_per_m2": 10.1, "asymmetry": 0.6, "isotope": "33S", "quadrupole_coupling_size_MHz": 17.0, "highest_NQR_line_MHz": 9.0}}}, "ground_state": {"method": "r²SCAN+rVV10", "program": "dft", "energy_above_hull_meV_per_atom": 4, "magnetic_order": "none"}, "notes_on_the_results": {"notes": ["Among the atoms of In, Vzz lies along 2 different directions.", "By Löwdin's projections, In's p orbital along the axis of Vzz holds 0.49 electrons, and the two across it 0.54 each on average. These counts move charge from anions to cations, so they compare only between sites with like neighbours, and to about 0.03 electron. In our tests an imbalance of under 0.2 electron followed the gradient poorly.", "Where the asymmetry is near 1, Vzz's sign and axis say little.", "The remaining notes are on the crystal's structure and ground state.", "The crystal's relaxation moved far from the starting structure."]}, "run_times": {"this_property": ["r²SCAN+rVV10 single point with electric field gradients (8 atoms, 240 k-points): 21 s on 4 vCPUs (Intel Xeon).", "r²SCAN+rVV10 single point (8 atoms, 240 k-points): 34 s on 4 vCPUs (Intel Xeon).", "Together these used 3.7 vCPU-minutes."]}}